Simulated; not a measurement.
{"formula": "Cu7Se2S2", "space_group": "Cmmm", "property": "orbital make-up of the electronic states", "method": {"name": "r²SCAN, with Löwdin's projections of the states", "program": "our DFT code", "known_error": "In our tests on 61 crystals, our DFT code and VASP agreed within 0.05 eV on a centre and 1 point on a share nine times in ten, but another choice of orbitals often changes a share by 10 to 60% of itself, and typically moves a centre by 0.1 eV, or by 0.3 for an early metal's d and 0.7 for a metal's p."}, "notes": ["Our DFT code projects the states on free atoms' orbitals, made orthogonal by Löwdin's method, and our own script averages over energy, so counts and shares are approximate.", "A shell's centre is the mean energy of the middle 80% of its filled states, over all its element's atoms, and its marks are the means around their 10% and 90% points. Its count includes its share of the bonds, so a formally empty shell has one too.", "Energies are from the Fermi level, and states are counted down to −12 eV, or −17 for Se 4p and S 3p. A shell may have gaps between its marks, so its centre is a mean and needn't be a level. Weight in a distant band can pull a mark far out, and the centre too.", "Densities of states are of both spins, and are converged to about 5%, except beside narrow peaks and in dips. Those at the Fermi level are averaged over about 0.1 eV, so beside a steep edge they take in its tail.", "The rest of the states lies in shells that aren't named, such as most elements' outer s, or in no orbital, as between the atoms. Most metals' empty p shells aren't projected on, so their neighbours' counts and shares take in part of that weight.", "These states are calculated without spin–orbit coupling, which would split Se 4p."], "structure": {"cell": {"a": 7.74, "b": 7.725, "c": 5.855}, "sites": [["Cu", "2a", 0, 0, 0], ["Cu", "4l", 0, 0.5, 0.2872], ["Cu", "8m", 0.25, 0.25, 0.229], ["Se", "4j", 0, 0.2261, 0.5], ["S", "4g", 0.2793, 0, 0]], "relaxed_in": "r²SCAN", "starting_structure": "a calculated one from the Alexandria database"}, "values": {"filled_shells": {"Cu 3d": {"electrons_per_atom": 9.8, "centre_eV": -2.4, "lower_mark_eV": -3.9, "upper_mark_eV": -1.2}, "Se 4p": {"electrons_per_atom": 4.9, "centre_eV": -3.8, "lower_mark_eV": -5.9, "upper_mark_eV": -0.5}, "S 3p": {"electrons_per_atom": 5.0, "centre_eV": -5.22, "lower_mark_eV": -7.0, "upper_mark_eV": -0.9}}, "states_at_the_fermi_level_per_eV_per_atom": 0.52, "mean_states_per_eV_per_atom_in_ranges_from_the_fermi_level": {"−1.5 to 0 eV": 0.9, "−0.3 to 0 eV": 0.67, "0 to 0.3 eV": 0.28, "0 to 1.5 eV": 0.064}, "shares_at_the_fermi_level_percent": {"Cu 3d": 47, "Se 4p": 32, "S 3p": 16, "the rest": 4}, "states_at_the_fermi_level_per_eV_per_atom_of_its_element": {"Cu 3d": 0.39, "Se 4p": 0.92, "S 3p": 0.47}}, "ground_state": {"method": "r²SCAN", "program": "our DFT code", "energy_above_hull_meV_per_atom": 72, "magnetic_order": "none"}, "notes_on_the_results": {"notes": ["Within 1.5 eV of the Fermi level the density of states, per eV and atom and averaged over about 0.1 eV, is highest (1.33) at −1.35 eV. Unaveraged, it is under 0.002, as in a gap or a very light band, from about +0.49 to +1.19 eV."]}, "run_times": {"this_property": ["Our DFT code, r²SCAN single point with density of states (11 atoms, 294 k-points, 1,584-point k-mesh for the density of states): 37 s on 16 vCPUs (Intel Xeon)."]}}